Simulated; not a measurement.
{"formula": "Ba2ZnAsN", "space_group": "P2_1/m", "property": "effective masses", "method": {"name": "r²SCAN+rVV10 without spin–orbit coupling or phonons, as the bare bands' conductivity masses, averaged over each edge's carriers at 300 K", "program": "The DFT code and BoltzTraP2 26.3.1", "known_error": "In our tests against HSE06 with spin–orbit coupling, r²SCAN's mean masses were 8% off for the electrons of 12 semiconductors and 13% off for the holes of nine, which were mostly too light."}, "notes": ["A carrier's mass is the harmonic mean over directions.", "The distance to the next band is the least at one k-point, among the states within 0.1 eV of the edge.", "Values are capped at 50 mₑ. A heavier mass is only rough, and the interpolation's noise can make it far too light.", "Coordinates of k are in the reciprocal axes of the conventional cell."], "caution": "The crystal's structure or ground state is in some doubt; see the notes after the results.", "values": {"electron_mass_mₑ": 0.75, "electron_masses_by_direction_mₑ": {"at 13° from [101]": 0.52, "along b": 0.6, "at 2° from [10−1]": 2.3}, "electron_density_of_states_mass_mₑ": 2.3, "effective_density_of_conduction_states_at_300_K_per_cm3": 8.6e+19, "conduction_bottom_at": "near k = (0.37, 0.46, −0.35)", "distance_to_the_next_conduction_band_eV": 0.0, "hole_mass_mₑ": 0.34, "hole_masses_by_direction_mₑ": {"along b": 0.13, "along c": 0.94, "normal to the bc plane": "over 50"}, "hole_density_of_states_mass_mₑ": 1.5, "effective_density_of_valence_states_at_300_K_per_cm3": 4.8e+19, "valence_top_at": "near k = (0.26, 0, −0.04)", "distance_to_the_next_valence_band_eV": 0.49}, "structure": {"cell": {"a": 7.117, "b": 4.17, "c": 9.127, "beta": 108.38}, "sites": [["Ba", "2e", 0.1846, 0.25, 0.379], ["Ba", "2e", 0.2083, 0.25, 0.9636], ["Zn", "2e", 0.5405, 0.25, 0.7502], ["As", "2e", 0.6603, 0.25, 0.3015], ["N", "2e", 0.8237, 0.25, 0.8279]], "relaxed_in": "r²SCAN+rVV10", "starting_structure": "a calculated one from the Alexandria database"}, "ground_state": {"method": "r²SCAN+rVV10", "program": "dft", "energy_above_hull_meV_per_atom": 0, "magnetic_order": "none"}, "notes_on_the_results": {"notes": ["Holes, whose edge lies at a point near k = (0.26, 0, −0.04): 0.13 mₑ along b, 0.94 along c and 88 normal to the bc plane, with a harmonic mean of 0.34. Their density-of-states mass, with all bands and valleys, is 1.54 mₑ. At the edge's own wavevector, the next band lies 0.64 eV lower. Among the states within 0.1 eV of the edge, that vertical distance falls to about 0.49 eV.", "The remaining notes are on the crystal's structure and ground state.", "At its size, the gap in r²SCAN+rVV10 is typically 20 to 40% too narrow, by our tests, and can be under half the real one."]}, "run_times": {"this_property": ["r²SCAN+rVV10 single point with band energies, 6 runs (10 atoms, 96 k-points): from 9 s (bands at 63 k-points) to 15 s (bands at 242 k-points) on 16 vCPUs (AMD EPYC), summing to 76 s.", "r²SCAN+rVV10 single point with band energies (10 atoms, 96 k-points, bands at 2 k-points): 13 s on 4 vCPUs (AMD EPYC).", "BoltzTraP2, band interpolation and Boltzmann transport (10 atoms, 4 bands, 704 irreducible k-points): 33 s on 4 vCPUs (AMD EPYC).", "Together these used 23 vCPU-minutes."]}}